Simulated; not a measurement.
{"step": "Ir(EtCp)(chd)* + O* → Ir(EtCp)* + cyclo[CH(O)CHCH2CH2CHCH]*", "covered_by": "O*, 12 in the cell, or 7.4 a nm²", "abbreviations": {"EtCp": "ethylcyclopentadienyl, C7H9", "chd": "1,3-cyclohexadiene, C6H8"}, "face": "Ir(111)", "about": "Part of a network of reactions for the thermal atomic layer deposition of Ir on itself. The slab was cut from the crystal at rev-vdW-DF2's lattice (a = 3.859 Å), and is 11.1 Å thick, with its lowest 67% of atoms held. In rev-vdW-DF2's tests of this slab with Cl, CO and an adatom, a finer k-mesh than the energies' moved an energy of adsorption by up to 0.02 eV (1.0%), a wider cell (where the site was the same) by 0.05 eV (2.3%), and more held layers by 0.06 eV (2.9%), where the percentages are of those energies' mean size.", "method": "Plane-wave PAW DFT in our DFT code. rev-vdW-DF2 made the structures and vibrations, from starts that learned potentials proposed, and r²SCAN+rVV10, optB88-vdW and RPBE are single points on those structures. optB88-vdW is close kin to rev-vdW-DF2, so their agreement shows little. RPBE has no dispersion, so it binds large fragments too weakly, to the slab and to each other. A star marks what is adsorbed. Energies are electronic, with no zero-point energy unless they say so. PET-MAD ran with D3 dispersion. The slab is Ir150, with its lowest 100 atoms held, in a cell of 1.61 nm² by 32.5 Å, with a dipole correction. Its k-mesh is 2×2 shifted for structures and 3×3 shifted for energies, which are extrapolated from a Gaussian smearing of 0.2 eV. Each energy had a search for lower electronic states. rev-vdW-DF2's also tested for a magnet, and the other methods have spin only where it found one. In a bond or a structure the slab's atoms are marked (s) and the layer's (l), and z is from the slab's highest atom under the layer alone. Atoms count as bonded within 1.22 times the sum of their covalent radii plus 0.1 Å, and hollows of different stacking aren't told apart. Wavenumbers are with the slab held still, so by the reduced mass the stretch of a bond to one of its atoms is too low, by up to about half where that atom is much the lighter. The layer is held still too, so the stretch of a heavy atom's bond to one of its light atoms can be several times too low. The layer's copies are spectators, and whatever the equation names is added to them. Every structure has that same count, which stay whole on the slab but are arranged anew, and its energy is taken against the layer alone, as its own search arranged it, which needn't be the lowest way. What is added can squeeze the spectators into the rest of a small cell, which can cost more than on a wide face at this coverage. Only a metal atom that is added, bare or in a complex, may bond to spectators, and not if one of its ligands is their like. Any other bond to one counts as another species, and so as another step. Whether such a layer would form, or last at a process's temperature, isn't tested here. Each reactant and product is at its lowest found, in a cell of its own with the whole layer. But Ir(EtCp)(chd)* was sought by landing the free molecule, so a lower form may lie behind a barrier. A path may pass through such a form, and the values still count from the given one.", "the_layer_alone_in_rev-vdW-DF2": {"copies_by_their_bonds": {"O to 3 Ir": 12}}, "search": "The learned potential PET-MAD began 64 scans, tried tops in 32 further arrangements of the spectators, and refined the lowest. DFT tried 1 of its lowest paths, and a lower one may exist. Moves between sites, of the spectators too, are taken to be faster than the step.", "known_errors": ["Against 15 barriers of small molecules on Ru, Rh, Ir and NiAl, derived from measurements (three are those of functionals that match molecular beams, one of them RPBE), the mean absolute error was 0.41 eV (46% of the mean size) in rev-vdW-DF2, 0.50 (55%) in r²SCAN+rVV10, 0.35 (39%) in optB88-vdW and 0.16 (18%) in RPBE. On average rev-vdW-DF2 put the 7 from the gas 0.56 eV (77%) too low, the 5 splittings on the surface 0.29 eV (31%) too low and the 3 recombinations 0.28 eV (22%) too high. In rev-vdW-DF2, 29 differences between them of over 0.2 eV (0.87 on average) were 58% off, and 86% had the right sign. So rev-vdW-DF2 missed our pass mark (0.2 eV and 25%, with differences under 50% off and 85% right in sign). RPBE met it. Trends between faces are barely tested. No measured case had a halogen, a precursor or a large ligand, or was on Mo or a silicide.", "In all 26 whole reactions that were checked against tabulated enthalpies (of metal halides, carbonyls and RuO₄), all four methods put the way from the gaseous precursor to the film too far uphill, by a mean 1.6 to 1.9 eV a molecule (47% to 57% of the mean size). Their spread doesn't show this error, and how it's shared among the steps is unknown.", "That check is of clean faces. Among spectators only two values were checked, water's binding among O on Ru and CO's barrier to burning among O on Rh (with 0.44 of a layer, against the measured 0.5), and the mean absolute error was 0.18 eV (20% of the mean size) in rev-vdW-DF2, 0.33 (37%) in r²SCAN+rVV10, 0.18 (21%) in optB88-vdW and 0.27 (30%) in RPBE. These are too few for a pass.", "A lower arrangement may exist. A fragment that is no step's reactant has seldom had such a start.", "Of 161 random states and tops on covered faces, a search twice as long from another seed found one lower by over 0.1 eV for 29 (18%), by 1.12 eV at most, and only a higher one for 25. It found one for 1 of the 2 that had none.", "In 14 random cases with no spin in the narrower cells, VASP's r²SCAN+rVV10 gave the saddles' heights over their two ends within 0.008 eV of this program's on average (1.0% of their mean size), and 0.04 eV at worst."], "outcome": "The top is a saddle that was converged on DFT's forces, with a negative curvature along its mode. DFT relaxations from its two sides gave the structures before and after it. Those could stop at 0.05 eV/Å, so either may be a shelf and no true minimum. It's the highest point of a path of several stages, not all of which DFT followed. The reactants are still whole on both sides of this saddle, so it only changes how they're bound. A further search went on from there towards the products, and its top lies 1.25 eV lower in rev-vdW-DF2, though that is no converged saddle.", "top_above_the_reactants_eV": {"covered": {"rev-vdW-DF2": 1.39, "r²SCAN+rVV10": 1.24, "optB88-vdW": 1.32, "RPBE": 2.2, "range": "0.96 eV, 62% of their mean size (0.15 eV without RPBE)"}}, "rates": {"about": "By transition-state theory, at kT/h over the highest in free energy of the top and the two sides, with no tunnelling, diffusion or count of equivalent paths. Where two fragments meet, a constant is per site, and is to be multiplied by both coverages. The adsorbate's atoms vibrate harmonically on a rigid slab, with imaginary modes and those under 50 cm⁻¹ raised to that, which understates the entropy of what is loosely bound. They leave out the layer's own vibrations and the entropy of its arrangements. The products apart have no energy here, so no rise to them is counted.", "°C": [200, 300, 400], "forward": {"rev-vdW-DF2_zero_point_change_to_the_top_eV": 0.01, "rev-vdW-DF2_prefactor_over_the_top_at_300_°C_per_s": "9.9e+11", "log10_rate_constant_per_s": {"rev-vdW-DF2": [-2.9, -0.3, 1.5], "r²SCAN+rVV10": [-1.3, 1.0, 2.6], "optB88-vdW": [-2.2, 0.3, 2.0], "RPBE": [-11.5, -7.4, -4.5], "range": [10.2, 8.4, 7.1], "range_without_RPBE": [1.6, 1.3, 1.1]}}}, "in_rev-vdW-DF2": {"apart": {"Ir(EtCp)(chd)*": "no bond to the slab", "O*": "O to 3 Ir"}, "along_the_path": {"before": {"eV_against_the_top_on_the_structures_mesh": -0.98, "parting_Ir1–C20_Å": 2.15, "forming_C18–O32_Å": 3.33, "bonded": "O to 3 Ir"}, "top": {"eV_against_the_top_on_the_structures_mesh": 0.0, "parting_Ir1–C20_Å": 2.15, "forming_C18–O32_Å": 2.81, "bonded": "Ir to 1 Ir; O to 3 Ir"}, "after": {"eV_against_the_top_on_the_structures_mesh": -1.25, "parting_Ir1–C20_Å": 2.25, "forming_C18–O32_Å": 3.29, "bonded": "Ir to 3 Ir; O to 3 Ir"}}, "at_the_top": {"bonds_to_the_slab_Å": {"Ir1–Ir(s)": [2.98], "O32–Ir(s)": [1.99, 2.03, 2.05]}, "own_bonds_Å": {"C2–C6": 1.53, "Ir1–C9": 2.23, "C6–C9": 1.5, "Ir1–C10": 2.24, "C9–C10": 1.42, "Ir1–C12": 2.18, "C10–C12": 1.45, "Ir1–C14": 2.19, "C12–C14": 1.44, "Ir1–C16": 2.21, "C9–C16": 1.46, "C14–C16": 1.43, "Ir1–C18": 2.36, "Ir1–C20": 2.15, "C18–C20": 1.45, "Ir1–C22": 2.21, "C20–C22": 1.41, "C22–C24": 1.51, "C24–C27": 1.55, "C18–C30": 1.38, "C27–C30": 1.49}, "bader_charge_e": 0.14, "bader_charges_e": {"Ir1": 0.51, "C2": 0.02, "C6": 0.07, "C9": -0.06, "C10": -0.1, "C12": -0.09, "C14": -0.05, "C16": -0.09, "C18": -0.07, "C20": -0.11, "C22": -0.07, "C24": 0.06, "C27": 0.04, "C30": -0.03, "O32": -0.82}, "work_function_eV": {"the_layer_alone": 6.26, "with_it": 3.81}, "wavenumbers_cm-1": "128i 34 41 49 68 70 79 94 111 119 145 161 168 218 240 250 314 324 343 353 381 383 419 464 517 529 537 541 552 567 632 709 767 798 802 824 825 826 834 858 871 888 895 904 936 955 967 990 993 999 1026 1039 1046 1052 1063 1133 1151 1166 1182 1212 1222 1242 1273 1293 1306 1331 1338 1351 1367 1377 1394 1413 1419 1433 1438 1450 1456 1456 1523 2892 2913 2933 2945 2955 2957 2965 3020 3029 3033 3058 3065 3105 3125 3141 3150 3154", "to_the_nearest_spectators_Å": ["H11–O(l) 2.01", "H13–O(l) 2.35", "H21–O(l) 2.42"]}}, "notes": ["Ir(EtCp)(chd)* is bound differently on the clean face (C to 1 Ir), so the two faces' values are of unlike states.", "Some of the clean face's values are from a cell of another width.", "The clean face's top is no saddle."], "doubts": ["Some of these results are doubtful; see the notes after them."], "notes_on_the_results": {"doubts": ["Ir(EtCp)(chd)* has no bond to the surface, but a Bader charge of +0.50 e in rev-vdW-DF2. The energy of such a transfer of charge depends on the cell's area, and these functionals tend to overstate it.", "In rev-vdW-DF2 1 of 5 starts of Ir(EtCp)(chd)* didn't stay as they were. The lowest of those became IrH(cyclo[CCHCH2CH2CHCH])(EtCp)*, 0.23 eV below the given state, which may be short-lived."]}, "run_times": ["a search for a fragment's layers with the learned potential PET-MAD (179 atoms): 2,130 s on 16 vCPUs (AMD EPYC).", "anneals by molecular dynamics, and relaxations with a learned potential, and not DFT (162 atoms): 146 s on one shared H100.", "relaxations with a learned potential, and not DFT (162 atoms): 1 s on one shared H100.", "rev-vdW-DF2 relaxation of a slab in our DFT code, 4 runs (162 atoms): 179 to 242 s each on 16 vCPUs (AMD EPYC).", "a run of our DFT code that needed more memory, 4 runs (162 to 194 atoms): 199 to 981 s each on 16 vCPUs (AMD EPYC, Intel Xeon).", "rev-vdW-DF2 single point on a slab in our DFT code, with a search for lower electronic states, 2 runs (162 atoms): 723 to 805 s each on 32 vCPUs (AMD EPYC, Intel Xeon).", "a search for a fragment's poses with the learned potential PET-MAD (181 atoms): 1,815 s on 16 vCPUs (AMD EPYC).", "a search for a step's saddles with the learned potential PET-MAD, 3 runs (182 to 194 atoms): 10,820 to 15,968 s each on 16 vCPUs (AMD EPYC, Intel Xeon).", "a search for a fragment's poses among spectators with the learned potential PET-MAD (193 atoms): 830 s on 16 vCPUs (Intel Xeon).", "rev-vdW-DF2 search for a saddle and its ends in our DFT code, with the learned potential PET-MAD choosing the steps (194 atoms): 6,674 s on 32 vCPUs (Intel Xeon).", "r²SCAN+rVV10 single point on a slab in our DFT code, with a search for lower electronic states, 2 runs (162 to 194 atoms): 968 to 1,012 s each on 16 vCPUs (AMD EPYC).", "optB88-vdW single point on a slab in our DFT code, with a search for lower electronic states, 2 runs (162 to 194 atoms): 267 to 466 s each on 16 vCPUs (AMD EPYC, Intel Xeon).", "RPBE single point on a slab in our DFT code, with a search for lower electronic states, 2 runs (162 to 194 atoms): 201 to 231 s each on 16 vCPUs (AMD EPYC).", "rev-vdW-DF2 single point on a slab in our DFT code, with a search for lower electronic states (162 atoms): 91 s on 16 vCPUs (AMD EPYC).", "rev-vdW-DF2 search for a saddle and its ends in our DFT code, with the learned potential PET-MAD choosing the steps (194 atoms): 21,981 s on 16 vCPUs (Intel Xeon).", "a run of our DFT code that needed more memory (194 atoms): 1,012 s on 32 vCPUs (Intel Xeon).", "rev-vdW-DF2 single point on a slab in our DFT code, with a search for lower electronic states (194 atoms): 1,166 s on 60 vCPUs (AMD EPYC).", "rev-vdW-DF2 force constants of an adsorbate by finite differences in our DFT code, 6 runs (194 atoms): 2,024 to 5,084 s each on 16 vCPUs (AMD EPYC, Intel Xeon)."]}